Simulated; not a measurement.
{"formula": "Li3GaF6", "space_group": "Pna2_1", "property": "orbital make-up of the electronic states", "method": {"name": "r²SCAN, with Löwdin's projections of the states", "program": "our DFT code", "known_error": "In our tests on 61 crystals, our DFT code and VASP agreed within 0.05 eV on a centre and 1 point on a share nine times in ten, but another choice of orbitals often changes a share by 10 to 60% of itself, and typically moves a centre by 0.1 eV, or by 0.3 for an early metal's d and 0.7 for a metal's p."}, "notes": ["Our DFT code projects the states on free atoms' orbitals, made orthogonal by Löwdin's method, and our own script averages over energy, so counts and shares are approximate.", "A shell's centre is the mean energy of the middle 80% of its filled states, over all its element's atoms, and its marks are the means around their 10% and 90% points. Its count includes its share of the bonds, so a formally empty shell has one too.", "What a shell has below the lowest energy that is counted, as in the 2s bands of N, O and F, is left out, so its count can be short.", "Energies are from the valence-band top, and states are counted down to −12 eV, or −17 for Ga 4s. A shell may have gaps between its marks, so its centre is a mean and needn't be a level. Weight in a distant band can pull a mark far out, and the centre too.", "The shares of the highest filled and the lowest empty state are means over any states that are degenerate with them. Those within 0.3 eV can differ, since a flatter band nearby can outweigh that state.", "The remaining notes are on the crystal's structure and ground state.", "The gap of a halide in r²SCAN is typically 25 to 35% too narrow, by our tests."], "caution": "Some of these results are doubtful; see the notes after them.", "structure": {"cell": {"a": 9.508, "b": 8.342, "c": 4.947}, "sites": [["Li", "4a", 0.1031, 0.0501, 0], ["Li", "4a", 0.1249, 0.6405, 0.4899], ["Li", "4a", 0.1478, 0.4495, 0.9952], ["Ga", "4a", 0.1288, 0.2593, 0.4968], ["F", "4a", 0.0108, 0.4159, 0.6705], ["F", "4a", 0.0231, 0.2556, 0.1734], ["F", "4a", 0.0237, 0.0937, 0.6518], ["F", "4a", 0.2285, 0.4381, 0.3517], ["F", "4a", 0.2399, 0.2664, 0.8118], ["F", "4a", 0.2491, 0.112, 0.3167]], "relaxed_in": "r²SCAN", "starting_structure": "a calculated one from the Materials Cloud three-dimensional crystals database, as copied in the data set Massive Atomic Diversity"}, "values": {"filled_shells": {"Ga 4s": {"electrons_per_atom": 0.4, "centre_eV": -4.6, "lower_mark_eV": -4.6, "upper_mark_eV": -4.4}, "Ga 4p": {"electrons_per_atom": 0.6, "centre_eV": -2.77, "lower_mark_eV": -3.2, "upper_mark_eV": -1.7}, "F 2p": {"electrons_per_atom": 5.7, "centre_eV": -1.29, "lower_mark_eV": -3.2, "upper_mark_eV": -0.3}}, "shares_within_0.3_eV_of_the_valence_band_top_percent": {"F 2p": 99, "the rest": 1}, "shares_within_0.3_eV_of_the_conduction_band_bottom_percent": {"Ga 4s": 28, "F 2p": 11, "Ga 4p": 1, "the rest": 61}, "shares_of_the_highest_filled_state_percent": {"F 2p": 100}, "shares_of_the_lowest_empty_state_percent": {"Ga 4s": 26, "F 2p": 9, "the rest": 65}}, "ground_state": {"method": "r²SCAN", "program": "our DFT code", "energy_above_hull_meV_per_atom": 0, "magnetic_order": "none"}, "notes_on_the_results": {"notes": ["The rest of the states lies in shells that aren't named, such as most elements' outer s, or in no orbital, as between the atoms. At the conduction-band bottom it is so large that the named shells are a poor description. Most metals' empty p shells aren't projected on, so their neighbours' counts and shares take in part of that weight."]}, "run_times": {"this_property": ["Our DFT code, r²SCAN single point with density of states (40 atoms, 45 k-points, 462-point k-mesh for the density of states): 86 s on 16 vCPUs (AMD EPYC)."]}}